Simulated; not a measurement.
{"formula": "SrNi5B2", "space_group": "Immm", "property": "electric field gradients and quadrupole couplings", "method": {"name": "r²SCAN", "program": "our DFT code", "known_error": "In our tests on 74 crystals, 83 quadrupole couplings of various elements lay typically 10% from the measured ones, and within 25% four times in five, though small ones can be far off."}, "notes": ["The gradients are for atoms at rest. Vzz is the tensor's principal value of largest size. A coupling is the size of eQVzz/h, for the isotope's tabulated quadrupole moment Q (Stone, IAEA, INDC(NDS)-0833, 2021). A site's number counts its element's sites in the structure's order."], "caution": "Some of these results are doubtful; see the notes after them.", "values": {"sites": {"Sr": {"Vzz_1e21_V_per_m2": 7.26, "asymmetry": 0.68, "isotope": "87Sr", "quadrupole_coupling_size_MHz": 53.5, "highest_NQR_line_MHz": 8.58}, "Ni1": {"Vzz_1e21_V_per_m2": -2.97, "asymmetry": 0.05, "isotope": "61Ni", "quadrupole_coupling_size_MHz": 11.6, "highest_NQR_line_MHz": 5.81}, "Ni2": {"Vzz_1e21_V_per_m2": 3.62, "asymmetry": 0.77, "isotope": "61Ni", "quadrupole_coupling_size_MHz": 14.2, "highest_NQR_line_MHz": 7.77}, "B": {"Vzz_1e21_V_per_m2": 0.21, "asymmetry": 0.52, "Vzz_axis": "along a", "isotope": "11B", "quadrupole_coupling_size_MHz": 0.211, "highest_NQR_line_MHz": 0.11}}}, "structure": {"cell": {"a": 3.421, "b": 6.136, "c": 8.94}, "sites": [["Sr", "2a", 0, 0, 0], ["Ni", "2d", 0.5, 0, 0.5], ["Ni", "8l", 0, 0.1875, 0.3321], ["B", "4j", 0.5, 0, 0.2774]], "relaxed_in": "r²SCAN", "starting_structure": "a calculated one from the Alexandria database"}, "ground_state": {"method": "r²SCAN", "program": "our DFT code", "energy_above_hull_meV_per_atom": 79, "magnetic_order": "none"}, "notes_on_the_results": {"notes": ["By Löwdin's projections, B's p orbital along the axis of Vzz holds 0.88 electrons, and the two across it 0.96 each on average. These counts move charge from anions to cations, so they compare only between sites with like neighbours, and to about 0.03 electron. In our tests an imbalance of under 0.2 electron followed the gradient poorly.", "The gradient at Ni1 and Ni2 is less sure than the known error says. In our repeats of gradients over 0.3 × 10²¹ V/m² that passed our other checks, our DFT code's and VASP's sizes differed by over a quarter at 17 of 48 sites of Ni and 12 of 44 of Ir, against 4% of all others.", "At Sr, Ni1 and Ni2, a coarser mesh of k-points may change the gradient by up to a quarter, or by 0.04 × 10²¹ V/m² where it is small."]}, "run_times": {"this_property": ["Our DFT code, r²SCAN single point with electric field gradients, 2 runs (8 atoms): 10 s (2,160 k-points) and 13 s (4,320 k-points) on 16 vCPUs (AMD EPYC).", "Our DFT code, r²SCAN single point (8 atoms, 1,152 k-points): 33 s on 4 vCPUs (AMD EPYC).", "Together these used 8.3 vCPU-minutes."]}}